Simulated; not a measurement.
{"formula": "TaNb2Rh", "space_group": "P4_2/mmc", "property": "relaxed structure and formation energy", "method": {"name": "r²SCAN", "program": "dft", "known_error": "On alloys and other crystals with few anions or none in our tests, it missed measured formation enthalpies by 0.05 eV per atom and volumes by 1.5% on average. Its competing phases and elements may have used any of our builds. Put on one zero, their energies agreed within 0.13 meV per atom in nine of ten, but about one magnetic run in fifty ended in another state."}, "notes": ["A learned potential took the relaxation's first steps, and DFT finished it. No distortion of lower symmetry was looked for, except any that an order of spins or orbitals brings, so the crystal may be unstable against one.", "The values with spin–orbit coupling rest on a further run, with no atom moved. All the others leave it out.", "The hull is built from a list of measured and predicted phases of these elements, in the same method. Most of those were relaxed by a learned potential and then loosely by DFT, which in a few left the potential's cell as it was.", "In our tests the cohesive energies of 22 transition metals missed by 0.4 eV per atom on average, and a compound carries its elements' errors in proportion.", "The states at the Fermi level are averaged over about 0.1 eV.", "The formation energy is relative to bcc Ta, bcc Nb and fcc Rh."], "structure": {"cell": {"a": 5.126, "c": 5.183}, "sites": [["Ta", "2e", 0, 0, 0.25], ["Nb", "4k", 0.2492, 0.5, 0.5], ["Rh", "2c", 0, 0.5, 0]], "relaxed_in": "r²SCAN", "before_relaxation": {"source": "a calculated one from the Open Quantum Materials Database", "space_group": "P4_2/mmc", "cell": {"a": 5.158, "c": 5.19}, "sites": [["Ta", "2e", 0, 0, 0.25], ["Nb", "4k", 0.2494, 0.5, 0.5], ["Rh", "2c", 0, 0.5, 0]]}}, "values": {"formation_energy_eV_per_atom": -0.334, "energy_above_hull_meV_per_atom": 0, "cohesive_energy_eV_per_atom": 6.9, "band_gap_eV": 0.0, "states_at_fermi_level_per_eV_per_atom": 0.49, "unenhanced_sommerfeld_coefficient_mJ_per_K2_per_mol_of_atoms": 1.16, "density_g_per_cm3": 11.45, "volume_Å3_per_atom": 17.02, "magnetic_order": "none", "formation_energy_with_spin_orbit_eV_per_atom": -0.336, "band_gap_with_spin_orbit_eV": 0.0, "states_at_fermi_level_with_spin_orbit_per_eV_per_atom": 0.5, "dimensions_of_bonding": 3, "is_polar": false, "nearest_neighbours_Å": {"Nb–Nb": 2.55, "Ta–Ta": 2.59, "Nb–Rh": 2.87}, "neighbours": {"Ta": "2 Ta at 2.59 Å (180° apart), 4 Rh at 2.87 Å and 8 Nb at 3.14 Å", "Nb": "6 Nb (1 at 2.55, 1 at 2.57 and 4 at 3.17 Å), 4 Rh (2 at 2.87 and 2 at 2.89 Å) and 4 Ta at 3.14 Å", "Rh": "8 Nb (4 at 2.87 and 4 at 2.89 Å) and 4 Ta at 2.87 Å [icosahedron]"}, "lowest_mixture_of_other_formulas": [{"formula": "TaNb5Rh2", "space_group": "P-4m2", "share_of_atoms": 0.5, "formation_energy_eV_per_atom": -0.324, "structure_is_from": "OQMD"}, {"formula": "Ta3Nb3Rh2", "space_group": "Pmm2", "share_of_atoms": 0.5, "formation_energy_eV_per_atom": -0.342, "structure_is_from": "OQMD"}], "energy_above_that_mixture_meV_per_atom": -1}, "notes_on_the_results": {"notes": ["Another structure of this formula, one from OQMD in space group Ama2, lies 1 meV per atom above the crystal, which counts as a tie, and has nearly the same volume.", "No lower state came from starting with parallel or opposed spins."]}, "run_times": {"relaxation_and_ground_state": ["The learned potential PET-MAD, first guess at the structure, which DFT may not use (8 atoms): 16 s on 4 vCPUs (AMD EPYC).", "r²SCAN single point, 10 runs: from 8 s (8 atoms, 250 k-points, light settings) to 45 s (16 atoms, 128 k-points, spin-polarised, light settings) on 4 vCPUs (AMD EPYC), summing to 3.1 min.", "r²SCAN single point (16 atoms, 128 k-points, spin-polarised, light settings): 10 s on 16 vCPUs (AMD EPYC).", "r²SCAN relaxation (8 atoms, 288 k-points, 6 steps): 21 s on 4 vCPUs (AMD EPYC).", "r²SCAN single point with band energies (8 atoms, 320 k-points, bands at 168 k-points): 17 s on 4 vCPUs (AMD EPYC).", "r²SCAN single point with density of states (8 atoms, 128 k-points, 1,024-point k-mesh for the density of states): 12 s on 4 vCPUs (AMD EPYC).", "r²SCAN+SOC single point with density of states (8 atoms, 128 k-points, 1,024-point k-mesh for the density of states): 17 s on 16 vCPUs (AMD EPYC).", "Together these used 24 vCPU-minutes."]}}